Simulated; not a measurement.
{"formula": "TaMo6", "space_group": "I4/mmm", "property": "electric field gradients and quadrupole couplings", "method": {"name": "r²SCAN", "program": "dft", "known_error": "In our tests on 74 crystals, 83 quadrupole couplings of various elements lay typically 10% from the measured ones, and within 25% four times in five, though small ones can be far off."}, "notes": ["The gradients are for atoms at rest. Vzz is the tensor's principal value of largest size. A coupling is the size of eQVzz/h, for the isotope's tabulated quadrupole moment Q (Stone, IAEA, INDC(NDS)-0833, 2021). A site's number counts its element's sites in the structure's order.", "Spin–orbit coupling is left out, which can move the gradients at and beside Ta. In our tests it moved some heavy elements' by next to nothing, and Bi's in Bi₂Se₃ by over half."], "caution": "Some of these results are doubtful; see the notes after them.", "structure": {"cell": {"a": 3.165, "c": 22.262}, "sites": [["Ta", "2a", 0, 0, 0], ["Mo", "4e", 0, 0, 0.1432], ["Mo", "4e", 0, 0, 0.2846], ["Mo", "4e", 0, 0, 0.4257]], "relaxed_in": "r²SCAN", "starting_structure": "a calculated one from the Alexandria database"}, "values": {"sites": {"Ta": {"Vzz_1e21_V_per_m2": 3.57, "asymmetry": 0.0, "isotope": "181Ta", "quadrupole_coupling_size_MHz": 273, "highest_NQR_line_MHz": 58.6}, "Mo1": {"Vzz_1e21_V_per_m2": -0.77, "asymmetry": 0.0, "Vzz_axis": "along c", "isotope": "95Mo", "quadrupole_coupling_size_MHz": 0.411, "highest_NQR_line_MHz": 0.123}, "Mo2": {"Vzz_1e21_V_per_m2": -0.68, "asymmetry": 0.0, "Vzz_axis": "along c", "isotope": "95Mo", "quadrupole_coupling_size_MHz": 0.364, "highest_NQR_line_MHz": 0.109}, "Mo3": {"Vzz_1e21_V_per_m2": 1.1, "asymmetry": 0.0, "Vzz_axis": "along c", "isotope": "95Mo", "quadrupole_coupling_size_MHz": 0.588, "highest_NQR_line_MHz": 0.176}}}, "ground_state": {"method": "r²SCAN", "program": "dft", "energy_above_hull_meV_per_atom": 0, "magnetic_order": "none"}, "notes_on_the_results": {"notes": ["At Mo1, a coarser mesh of k-points changes the gradient by 15%.", "At Mo2, a coarser mesh of k-points changes the gradient by 11%.", "At Mo3, a coarser mesh of k-points changes the gradient by 9%.", "By Löwdin's projections, Mo1's d orbitals hold 5.21 electrons, and dxy + dx²−y² − (dxz + dyz)/2 − dz² is +0.01, with z along the axis of Vzz; Mo2's d orbitals hold 5.22 electrons, and dxy + dx²−y² − (dxz + dyz)/2 − dz² is −0.01, with z along the axis of Vzz; Mo3's d orbitals hold 5.32 electrons, and dxy + dx²−y² − (dxz + dyz)/2 − dz² is −0.01, with z along the axis of Vzz. These counts move charge from anions to cations, so they compare only between sites with like neighbours, and to about 0.03 electron. A positive imbalance makes Vzz more positive, but uneven p orbitals, which aren't counted, often outweigh it.", "At Ta, a coarser mesh of k-points may change the gradient by up to a quarter, or by 0.04 × 10²¹ V/m² where it is small."]}, "run_times": {"this_property": ["r²SCAN single point with electric field gradients (7 atoms, 3,888 k-points): 12 s on 16 vCPUs (AMD EPYC).", "r²SCAN single point with electric field gradients (7 atoms, 1,600 k-points): 20 s on 4 vCPUs (AMD EPYC).", "r²SCAN single point (7 atoms, 1,024 k-points): 25 s on 4 vCPUs (AMD EPYC).", "Together these used 6.2 vCPU-minutes."]}}